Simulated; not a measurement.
{"formula": "Ti3RuIr2", "space_group": "P4/mmm", "property": "Bader charges", "method": {"name": "r²SCAN, with Bader's analysis of the density", "program": "our DFT code", "known_error": "In our tests on over 100 crystals, our DFT code's and VASP's mean charges of an element differed by 0.01 e in the median, and by about 0.3 e at most, in perchlorates, where our DFT code's match a calculation with all the electrons."}, "notes": ["A Bader charge is not an oxidation state: in a salt it's usually smaller, and in an alloy it also counts how the atoms share the space.", "Our own script averages the atoms' charges, and gives any maximum of the density on a bond between two like atoms of a non-metal or metalloid to those atoms.", "Electrons between the atoms, as in an electride, count as an atom's unless the density has a maximum there.", "The values leave out spin–orbit coupling."], "values": {"mean_charges_e": {"Ti": 1.51, "Ru": -1.4, "Ir": -1.57}, "mean_basin_volumes_Å3": {"Ti": 9.0, "Ru": 19.0, "Ir": 21.3}}, "structure": {"cell": {"a": 2.99, "c": 9.895}, "sites": [["Ti", "1a", 0, 0, 0], ["Ti", "2g", 0, 0, 0.3421], ["Ru", "1d", 0.5, 0.5, 0.5], ["Ir", "2h", 0.5, 0.5, 0.1772]], "relaxed_in": "r²SCAN", "starting_structure": "a calculated one from the Alexandria database"}, "ground_state": {"method": "r²SCAN", "program": "our DFT code", "energy_above_hull_meV_per_atom": 49, "magnetic_order": "none"}, "run_times": {"this_property": ["Our DFT code, r²SCAN single point with Bader charges (6 atoms, 972 k-points): 15 s on 4 vCPUs (AMD EPYC)."]}}